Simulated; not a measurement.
{"formula": "ZrMoAl", "space_group": "Amm2", "property": "relaxed structure and formation energy", "method": {"name": "r²SCAN", "program": "dft", "known_error": "On alloys and other crystals with few anions or none in our tests, it missed measured formation enthalpies by 0.05 eV per atom and volumes by 1.5% on average. Its competing phases and elements may have used any of our builds. Put on one zero, their energies agreed within 0.13 meV per atom in nine of ten, but about one magnetic run in fifty ended in another state."}, "notes": ["A learned potential took the relaxation's first steps, and DFT finished it. No distortion of lower symmetry was looked for, except any that an order of spins or orbitals brings, so the crystal may be unstable against one.", "The hull is built from a list of measured and predicted phases of these elements, in the same method. Most of those were relaxed by a learned potential and then loosely by DFT, which in a few left the potential's cell as it was.", "In our tests the cohesive energies of 22 transition metals missed by 0.4 eV per atom on average, and a compound carries its elements' errors in proportion.", "The states at the Fermi level are averaged over about 0.1 eV.", "A label such as Zr1 counts that element's sites, in the structure's order.", "The formation energy is relative to ω-Zr (lower in r²SCAN than its usual form), bcc Mo and fcc Al.", "Our list of phases has no other structure of this formula, so none was compared.", "The relaxed crystal is itself among the listed phases, one from the Materials Project."], "structure": {"cell": {"a": 8.835, "b": 5.286, "c": 9.187}, "sites": [["Zr", "4c", 0.1853, 0, 0], ["Zr", "4c", 0.3145, 0, 0.3344], ["Mo", "2a", 0, 0, 0.5014], ["Mo", "2b", 0.5, 0, 0.8371], ["Mo", "4d", 0, 0.2431, 0.2575], ["Al", "4c", 0.2509, 0, 0.6733], ["Al", "4e", 0.5, 0.2455, 0.0826]], "relaxed_in": "r²SCAN", "before_relaxation": {"source": "a calculated one from the Materials Project", "space_group": "Amm2", "cell": {"a": 8.89, "b": 5.298, "c": 9.224}, "sites": [["Zr", "4c", 0.1853, 0, 0], ["Zr", "4c", 0.3139, 0, 0.3351], ["Mo", "2a", 0, 0, 0.5013], ["Mo", "2b", 0.5, 0, 0.8375], ["Mo", "4d", 0, 0.2443, 0.2569], ["Al", "4c", 0.251, 0, 0.6742], ["Al", "4e", 0.5, 0.2449, 0.0835]]}}, "values": {"formation_energy_eV_per_atom": -0.368, "energy_above_hull_meV_per_atom": 22, "cohesive_energy_eV_per_atom": 5.34, "band_gap_eV": 0.0, "states_at_fermi_level_per_eV_per_atom": 0.85, "unenhanced_sommerfeld_coefficient_mJ_per_K2_per_mol_of_atoms": 2.0, "density_g_per_cm3": 6.63, "volume_Å3_per_atom": 17.88, "magnetic_order": "none", "dimensions_of_bonding": 3, "is_polar": true, "nearest_neighbours_Å": {"Mo–Mo": 2.57, "Al–Al": 2.59, "Mo–Al": 2.6, "Zr–Al": 3.06}, "neighbours": {"Zr1": "5 Al (1 at 3.06, 2 at 3.14 and 2 at 3.16 Å), 7 Mo at 3.08 to 3.16 Å and 4 Zr (2 at 3.26, 1 at 3.27 and 1 at 3.28 Å)", "Zr2": "7 Al at 3.08 to 3.16 Å, 5 Mo (2 at 3.11, 2 at 3.14 and 1 at 3.17 Å) and 4 Zr (2 at 3.26 and 2 at 3.28 Å)", "Mo1 and Mo3": "4 Mo at 2.57 to 2.72 Å, 2 Al at 2.71 to 2.72 Å and 6 Zr at 3.08 to 3.17 Å [icosahedron]", "Mo2": "6 Al (2 at 2.60, 2 at 2.67 and 2 at 2.70 Å) and 6 Zr (4 at 3.11 and 2 at 3.16 Å) [icosahedron]", "Al1": "4 Mo (1 at 2.67, 2 at 2.71 and 1 at 2.72 Å), 2 Al at 2.71 Å and 6 Zr at 3.06 to 3.16 Å [icosahedron]", "Al2": "4 Al (1 at 2.59, 1 at 2.69 and 2 at 2.71 Å), 2 Mo at 2.60 and 2.70 Å and 6 Zr (2 at 3.11, 2 at 3.12 and 2 at 3.16 Å) [icosahedron]"}, "lowest_mixture_of_other_formulas": [{"formula": "Zr4Al3", "space_group": "P6/mmm", "share_of_atoms": 0.518, "formation_energy_eV_per_atom": -0.512, "structure_is_from": "the Materials Project"}, {"formula": "Mo3Al", "space_group": "Pm-3n", "share_of_atoms": 0.37, "formation_energy_eV_per_atom": -0.257, "structure_is_from": "the Materials Project"}, {"formula": "Zr2Mo3Al", "space_group": "P6_3/mmc", "share_of_atoms": 0.111, "formation_energy_eV_per_atom": -0.27, "structure_is_from": "our own calculations"}], "energy_above_that_mixture_meV_per_atom": 22}, "notes_on_the_results": {"notes": ["No lower state came from starting with parallel or opposed spins."]}, "run_times": {"relaxation_and_ground_state": ["The learned potential PET-MAD, first guess at the structure, which DFT may not use (12 atoms): 14 s on 4 vCPUs (AMD EPYC).", "r²SCAN single point, 20 runs: from 13 s (12 atoms, 160 k-points, light settings) to 3.6 min (12 atoms, 180 k-points, spin-polarised, light settings) on 4 vCPUs, summing to 22 min.", "r²SCAN single point (12 atoms, 480 k-points): 17 s on 16 vCPUs (AMD EPYC).", "r²SCAN relaxation (12 atoms, 180 k-points, 6 steps): 27 s on 4 vCPUs (AMD EPYC 9R45).", "r²SCAN single point with band energies (12 atoms, 240 k-points, bands at 172 k-points): 46 s on 4 vCPUs (AMD EPYC 9R45).", "Together these used 99 vCPU-minutes."]}}